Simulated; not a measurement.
{"formula": "Au3Bi", "space_group": "P6_3/mmc", "property": "plasma frequency and Fermi velocity", "method": {"name": "r²SCAN", "program": "The DFT code and BoltzTraP2 26.3.1", "known_error": "In our tests on 28 metals, its plasma frequencies missed the measured ones by 13% in the median and were mostly too high, most of all in the magnets Fe and FeSn, at 1.7 and 2.6 times the measured."}, "notes": ["BoltzTraP2 interpolated the bands from 1680 irreducible k-points. The sums over the Fermi surface are at 300 K, without spin–orbit coupling. The plasma frequency is Drude's, unscreened. All electrons are taken to have one mean free path λ, which isn't calculated. Correlations that make electrons heavier are left out."], "structure": {"cell": {"a": 6.531, "c": 4.527}, "sites": [["Au", "6h", 0.8453, 0.6906, 0.25], ["Bi", "2c", "1/3", "2/3", 0.25]], "relaxed_in": "r²SCAN", "starting_structure": "a calculated one from the Alexandria database"}, "values": {"plasma_frequency_eV": 5.27, "rms_fermi_velocity_1e5_m_per_s": 8.64, "resistivity_times_mean_free_path_1e-16_ohm_m2": 16.1, "lowest_plasma_frequency_eV": 5.18, "highest_plasma_frequency_eV": 5.43, "resistivity_times_mean_free_path_along_best_axis_1e-16_ohm_m2": 15.5, "resistivity_times_mean_free_path_along_worst_axis_1e-16_ohm_m2": 16.3}, "ground_state": {"method": "r²SCAN", "program": "dft", "energy_above_hull_meV_per_atom": 80, "magnetic_order": "none"}, "notes_on_the_results": {"notes": ["The plasma frequency is 5.18 eV in the ab plane and 5.43 along c, with a root mean square of 5.27. On their own k-mesh, these sums have 0.30 states per eV and atom at the Fermi level.", "The resistivity times λ is 16.3 × 10⁻¹⁶ Ω m² in the ab plane and 15.5 along c, with a harmonic mean of 16.1.", "The remaining notes are on the crystal's structure and ground state.", "Another structure of this formula, one from Alexandria in space group C2/m, lies 19 meV per atom below the crystal."]}, "run_times": {"this_property": ["r²SCAN single point with band energies, 2 runs (8 atoms, 324 k-points): 7 s (bands at 48 k-points) and 10 s (bands at 112 k-points) on 4 vCPUs (AMD EPYC).", "r²SCAN single point with band energies, 8 runs (8 atoms, 324 k-points): from 12 s (bands at 264 k-points) to 28 s (bands at 320 k-points) on 16 vCPUs, summing to 2.6 min.", "BoltzTraP2, band interpolation and Boltzmann transport, 5 runs (8 atoms, 5 bands): from 7 s (112 irreducible k-points) to 27 s (1,680 irreducible k-points) on 4 vCPUs (AMD EPYC), summing to 62 s.", "Together these used 47 vCPU-minutes."]}}